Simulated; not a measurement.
{"formula": "CaMg3(CO3)4", "space_group": "R32", "property": "point defect", "of": {"defect": "Li on Mg's site"}, "method": {"name": "r²SCAN supercell at one k-point, searched from several starting structures in PBEsol, relaxed in VASP, given its energies by single points in our DFT code, corrected for its size, and set against HSE06's band edges", "program": "VASP 6.6.1 for the supercells' structures, with our DFT code for their energies, our DFT code for the band edges and the permittivity, and pydefect 0.10.1 for the correction", "known_error": "Twenty-four acceptors' levels were 0.26 eV from measured ones on average, and mostly too deep, and localised holes were up to 0.8 eV too deep; formation energies were 0.5 eV off for Schottky and Frenkel pairs, nearly all in halides, and a like calculation of neutral oxygen vacancies was 0.8 eV off. All those tests but the oxygen vacancies' had VASP's energies for the supercells, and not our DFT code's. The cells weren't relaxed again in our DFT code, which would usually change the energies only slightly. A capture's relaxation and emission peak are more sensitive to that."}, "notes": ["Charges from +1 to −1 were calculated, in a supercell of 80 atoms whose images lie 9.5 Å apart. There, at one mean-value k-point, away from Γ, VASP relaxed nine defect structures with PBEsol, and then, with r²SCAN, the best at each charge that the defect held. A relaxation stops, often at its first step in the second functional, once it is predicted to gain under 4 meV more in the first or 8 meV in the second, and that gain is counted. One that runs out of steps may have up to 50 meV left. The size correction (after Kumagai and Oba) uses a static permittivity of 7.8 to 8.5 by axis.", "Each charge's spin was chosen at a k-point that splits degenerate levels, and in PBEsol unless another came close there, so a higher one may be the true one. Only the nearest neighbours are listed, so longer bonds may be left out. HSE06 often makes so wide a gap too narrow, by a few tenths of an eV or, in the widest, by over 2 eV, so levels may lie further from one edge or both than is given, and one just inside the true gap may be missed. The edges' error also passes into the formation energies of charged states, and of those with a shallow or localised carrier.", "The remaining notes are on the crystal's structure and ground state.", "The gap in r²SCAN is typically 20 to 30% too narrow, by our tests."], "caution": "Some of these results are doubtful; see the notes after them.", "values": {"host_band_gap_eV": 7.04, "stable_charges": [1, 0, -1], "transition_levels": [{"charges": "+1/0", "above_valence_band_eV": null, "below_conduction_band_eV": null}, {"charges": "0/-1", "above_valence_band_eV": 2.02, "below_conduction_band_eV": 5.02, "kind": "hole localised at the defect"}], "formation_energy_with_fermi_level_at_valence_band_top_eV": {"+1": null, "0": 0.91, "-1": 2.93}, "formation_energy_with_fermi_level_in_mid_gap_eV": -0.59, "growth_for_these_energies": {"favours_the_defect": "most", "chemical_potentials_from_elements_at_0_K_eV": {"Li": -3.47, "Mg": -5.86}, "in_equilibrium_with": ["the phases into which the crystal would decompose, in its place", "O₂ gas at 1000 K and 1 bar", "solid MgCO₃ from the Materials Project", "solid CO₂ from the Materials Project", "solid Li₂CO₃ from the Materials Project"]}, "unpaired_electrons": {"+1": 2, "0": 1, "-1": 0}, "capture_of_a_carrier": {"charge_before": 0, "captures": "electron", "zero_phonon_line_eV": 5.02, "relaxation_energy_eV": 1.36, "mean_phonon_energy_meV": 99, "huang_rhys_factor": 13.7, "classical_barrier_to_nonradiative_capture_eV": 2.47, "emission_peak_if_radiative_eV": 3.66, "emission_width_at_300_K_eV": 0.88}}, "structure": {"cell": {"a": 9.507, "c": 7.773}, "sites": [["Ca", "3a", 0, 0, 0], ["Mg", "9d", 0.5438, 0, 0], ["C", "3b", 0, 0, 0.5], ["C", "9e", 0.4553, 0, 0.5], ["O", "9e", 0.5909, 0, 0.5], ["O", "9e", 0.8649, 0, 0.5], ["O", "18f", 0.0106, 0.2088, 0.1826]], "relaxed_in": "r²SCAN", "starting_structure": "a measured one from the Crystallography Open Database"}, "ground_state": {"method": "r²SCAN", "program": "our DFT code", "energy_above_hull_meV_per_atom": 5, "magnetic_order": "none"}, "notes_on_the_results": {"notes": ["Aligned by the mean electrostatic potential, HSE06's valence-band top lies 0.93 eV below r²SCAN's, and its conduction-band bottom 0.46 eV above r²SCAN's, whose gap is 5.64 eV with the supercell's settings. Unless it is said below, a deep level stays put while those edges move, so its depth changes by that edge's shift.", "The formation energies and levels are from single points in our DFT code with r²SCAN, at the same k-point, on the structures that VASP relaxed: the perfect cell's and the defect's at charges of +1, 0 and −1, and also as the trapped hole distorts it. The elements' energies are our DFT code's too, as the chemical potentials are. The structures, the spins, the orbitals that decide which states count and the relaxation that follows a capture are VASP's. So are r²SCAN's own gap and band edges above, and the energy by which the perfect crystal traps a carrier, which therefore compares only roughly with the energies here.", "At the level (0/−1) the hole is localised on and around one O (one with 1 C, 1 Li and 1 Mg neighbours). Its energy is taken from the orbital that it empties, in the distorted cell with that orbital filled, since r²SCAN would spread it out, and moves with the valence-band top from r²SCAN to HSE06.", "At a charge of −1, it has 6 O at 2.03 to 2.19 Å, where Mg had 6 O at 2.03 to 2.10 Å. At a charge of +1, with two unpaired electrons and 47% of the atoms' spin on eight O, it has 6 O at 2.03 to 2.17 Å, where Mg had 6 O at 2.03 to 2.10 Å. At a charge of 0 the defect has the localised hole. 58% of its orbital is on one O, with 36% in all on two more O nearby. The first O's bond to C, of 1.27 Å, lengthens by 0.01 Å, its bond to Mg, of 2.03 Å, lengthens by 0.17 Å, and its bond to Li, of 2.16 Å, lengthens by 0.36 Å.", "These energies put the crystal 5 meV per atom above its competing phases of other formulas, which is within the functional's error, so it is taken as level with them, which narrows the chemical potentials' range or fixes them.", "At a charge of 0 the defect can capture an electron from the conduction-band bottom, which frees 5.02 eV. The atoms then move, by 2.0 amu^½ Å in mass-weighted distance, and give 1.36 eV to phonons, so the emission peaks at 3.66 eV. Of that relaxation, 0.47 eV is the correction for the cell's size, mostly for the ions' polarisation beyond it. The motion and its forces are only those within the cell. By the forces that set off that motion, the phonons' mean energy is 99 meV, and so the Huang–Rhys factor is 14. That makes the band 0.86 eV wide at half its height in the cold, and 0.88 eV at 300 K. The two states' parabolas cross 2.5 eV up, which is the classical barrier to capture without light. Any error in HSE06's gap passes into these energies. Stiff modes rule the phonons' mean energy, so the Huang–Rhys factor is a lower bound. The electron is taken from its band's edge, though by this method it first traps itself in this crystal, by 1.60 eV, which would lower the zero-phonon line by as much. In our tests in GaN, this method's emission peaks were 0.15 to 0.9 eV too low.", "At a charge of +1 the second hole comes out 1.89 eV less deep than the first, but from plain r²SCAN, which tends to spread such carriers. So that charge may well lie lower, and its energy and levels aren't settled. By this method a hole also traps itself in the perfect crystal, by 1.09 eV, so no more than the rest of its depth binds it to the defect.", "These numbers aren't settled, and are only for information. With the Fermi level at the valence-band top, the formation energy came out at 0.79 eV at a charge of +1. Counted from the valence-band top, the runs put the level (+1/0) at 0.13 eV.", "O₂ is taken as no richer than at 1000 K and 1 bar, and all else is at 0 K. With the Fermi level less than 4.10 eV below the conduction-band bottom its energy is below zero, so it would form until it had pushed the Fermi level back."]}, "run_times": {"this_property": ["Our DFT code, r²SCAN single point, 6 runs: from 12 s (20 atoms, 54 k-points) to 42 s (80 atoms, 1 k-point, spin-polarised, charged cell) on 4 vCPUs, summing to 2.5 min.", "Our DFT code, HSE06 single point with band energies (20 atoms, 3×3×3 k-mesh, bands at 4 k-points): 36 s on 16 vCPUs (AMD EPYC).", "Our DFT code, r²SCAN single point with band energies, 2 runs (20 atoms, 100 k-points): 14 s (bands at 4 k-points) and 17 s (bands at 14 k-points) on 4 vCPUs.", "Our DFT code, r²SCAN DFPT Γ-point phonons, permittivity and Born charges with their ground state (20 atoms, 54 k-points, further k-points of its own for the field's response): 31 s on 16 vCPUs (AMD EPYC).", "pydefect, finite-size charge corrections, 17 runs: 2 to 4 s each on 4 vCPUs, summing to 46 s.", "Its runs, timed or not, include those on the perfect crystal, and any on an element, but not those behind its hull of competing phases."]}}